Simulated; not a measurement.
{"molecule": "HfCl3(NHtBu)", "what": "How (tert-butylamido)trichlorohafnium ionises, takes up an electron and breaks into ions, in the gas", "formula": "C4H10Cl3HfN", "ligands": {"NHtBu": "tert-butylamido"}, "about": "Each species is calculated as one molecule in vacuum, in its lowest form found. Molecules are chosen to fill series, and some have never been made.", "series": ["The ions of MCl3(NHtBu), in the gas", "The ions of HfCl3X, in the gas", "Ions by the loss of Cl from MCl3(NHtBu), in the gas", "Ions by the loss of Cl from HfCl3X, in the gas", "Ions by the loss of NHtBu from MCl3(NHtBu), in the gas", "Ions by the loss of X from HfCl3X, in the gas"], "method": {"program": "PySCF 2.15.1, with density fitting. Our own code converges most of its orbitals, by direct minimisation, moves the atoms, and does some of its sums in a faster order.", "structures": "Relaxed in ωB97X-D3(BJ) and def2-TZVP (def2-SVP on C and H past 12 atoms), with core potentials beyond Kr, and with diffuse s and p functions for an anion. Differences of its forces gave the harmonic vibrations. Hirshfeld's charges and spins rest on spherical, spin-restricted Hartree–Fock atoms in their ground configurations, with fractional fillings.", "search": "A neutral's shapes, conformers and spins were searched with the learned potential OrbMol-v2, and then with DFT. Each ion was relaxed in its likely spins, first in def2-SVP, from the neutral's structure, from forms that the potential proposed and, with up to 8 atoms, from stretched and bent ones. It's the lowest form that any start reached, even if its bonds changed. Other isomers weren't searched for, and may lie lower.", "energies": "Differences of single points on those structures, with all electrons and scalar relativity (X2C), in x2c-TZVPPall with diffuse s, p and d functions (on H, x2c-TZVPall with a diffuse s). Each electronic state is the lowest found in ωB97X-D3(BJ), and the other methods start from it. Open shells are unrestricted, and so is a singlet where that was found to lower it. The main method is ωB97M-V, whose VV10 term is added after convergence, and B2GP-PLYP is a double hybrid. Each species has the spin that is lowest in ωB97M-V, unless all three other functionals put another lower. PBE0, and r²SCAN more so, tend to spread a hole or an extra electron too widely, which makes such ions too stable. An anion counts only if it holds its electron, in ωB97M-V and at its own structure, since the energy of one that doesn't depends on the basis.", "shared_terms": "Every method's value includes the same spin–orbit shift, from two-component X2C with Boettger's screening, in a split-valence basis, with 30% exact and 70% non-collinear Slater exchange, whose spin part is scaled where a transition metal's spin would otherwise change. In tests that scaling itself lowered a state by up to 0.14 eV (2% of an ionisation energy), and which states had it isn't recorded. The shift can also miss much of a degenerate level's lowering, which matters most in small radicals of heavy metals. Adiabatic values and thresholds are for 0 K, with the same unscaled zero-point energies. Vertical ones have none. An affinity is positive where the anion lies below the neutral.", "neutrals_whose_search_was_refined_in_PBE0-D3(BJ)_in_dft": ["HfCl3(NHtBu)", "HfCl3", "NHtBu"]}, "checks_against_measurements": ["On 24 measured vertical ionisation energies of transition metals' compounds (d⁰ and d¹⁰ halides and oxides, metallocenes and two carbonyls), ωB97M-V is off by a mean of 0.22 eV (2.3%), which passes the limit of 5% that was set beforehand, as do its trends. It had no case like this one, so this counts as unchecked.", "On 23 measured adiabatic ionisation energies of transition metals' compounds (small oxides, carbonyls, Cp compounds and three monofluorides), ωB97M-V is off by a mean of 0.22 eV (2.9%), which passes the limit of 5% that was set beforehand, as do its trends. It had no case like this one, so this counts as unchecked.", "On 36 measured adiabatic electron affinities of transition metals' compounds (mostly oxides and carbonyls, with only two halides), ωB97M-V is off by a mean of 0.20 eV (9.8%), which passes the limit of 12% that was set beforehand, as do its trends. It had no case like this one, so this counts as unchecked.", "On 14 measured vertical detachment energies (two thirds of them of metal halides' closed-shell anions), ωB97M-V is off by a mean of 0.13 eV (2.7%), but that is too few to judge. It gave no value for 1 more. Its mean signed error is -2.0%, and its largest is 0.22 eV. Its differences between related molecules are 17% off, and 5 of the 5 that are clearly not zero have the right sign. The other methods' mean errors are PBE0-D3(BJ) 11.1% on 14, r²SCAN-D4 15.0% on 14, B2GP-PLYP-D3(BJ) 5.4% on 14, CCSD(T) 1.2% on 14.", "On 16 measured thresholds of dissociative ionisation (of halomethanes, three hydrides and three carbonyls), ωB97M-V is off by a mean of 0.25 eV (2.1%), which passes the limit of 3% that was set beforehand, as do its trends. It had no case like this one, so this counts as unchecked.", "Vertical affinities and the other thresholds have no check of their own."], "check_of_the_search": "120 of these molecules, of up to 25 atoms, were drawn at random and calculated again from other starts, with twice the search. Of 63 main-group ones, 59 kept their ionisation energies and adiabatic affinity within 0.05 eV (about 0.5% of an ionisation energy), and in 1 a value changed by over 0.2 eV or only one search found the ion. Of 57 with a transition metal, 54 kept their ionisation energies and adiabatic affinity within 0.05 eV (about 0.5% of an ionisation energy), and in none a value changed by over 0.2 eV or only one search found the ion.", "check_in_a_second_code": "Psi4 1.11 repeated ωB97M-V's single points for 56 small molecules drawn at random, from its own first guess and with no search for the electronic state. Of 99 adiabatic ionisation energies and affinities, 88 agree within 0.02 eV (about 0.2% of an ionisation energy, or 1% of an affinity), and 9 differ by over 0.1 eV. In 8 of those Psi4's total energies are the higher, as they would be if it stopped in a higher state. The median difference is 0.3 meV. ", "ionisation": {"vertical_ionisation_energy": {"eV": {"ωB97M-V": 9.34, "PBE0-D3(BJ)": 9.12, "r²SCAN-D4": 8.98, "B2GP-PLYP-D3(BJ)": 9.36}, "agreement": "They agree on its sign, and span 0.38 eV (4% of ωB97M-V's).", "of_which_eV": {"spin–orbit": 0.0}}, "adiabatic_ionisation_energy": {"eV": {"ωB97M-V": 8.78, "PBE0-D3(BJ)": 8.62, "r²SCAN-D4": 8.55, "B2GP-PLYP-D3(BJ)": 8.8}, "agreement": "They agree on its sign, and span 0.25 eV (3% of ωB97M-V's).", "of_which_eV": {"zero-point": -0.03, "spin–orbit": 0.01}}, "the_ion's_relaxation_from_the_neutral's_structure_in_ωB97M-V_eV": -0.54, "the_orbital_that_is_emptied_in_ωB97M-V": {"percent_on": {"N 2p": 67, "C 2p": 12, "Hf 5d": 9, "Cl 3p": 7}, "rms_radius_Å": 1.7, "without_that_electron_it_is_a": "doublet"}}, "attachment": {"vertical_electron_affinity": {"eV": {"ωB97M-V": 0.08, "PBE0-D3(BJ)": 0.17, "r²SCAN-D4": 0.21, "B2GP-PLYP-D3(BJ)": -0.09}, "agreement": "They disagree on its sign, and span 0.30 eV (375% of ωB97M-V's).", "of_which_eV": {"spin–orbit": 0.03}}, "adiabatic_electron_affinity": {"eV": {"ωB97M-V": 0.61, "PBE0-D3(BJ)": 0.57, "r²SCAN-D4": 0.59, "B2GP-PLYP-D3(BJ)": 0.5}, "agreement": "They agree on its sign, and span 0.11 eV (18% of ωB97M-V's).", "of_which_eV": {"zero-point": 0.04, "spin–orbit": -0.02}}, "anion's_vertical_detachment_energy": {"eV": {"ωB97M-V": 1.74, "PBE0-D3(BJ)": 1.72, "r²SCAN-D4": 1.75, "B2GP-PLYP-D3(BJ)": 1.63}, "agreement": "They agree on its sign, and span 0.12 eV (7% of ωB97M-V's).", "of_which_eV": {"spin–orbit": 0.01}}, "the_ion's_relaxation_from_the_neutral's_structure_in_ωB97M-V_eV": -0.54, "the_extra_electron's_orbital_in_the_relaxed_anion_in_ωB97M-V": {"percent_on": {"Hf 5d": 59, "Hf 6s": 22, "Cl 3p": 8, "beyond the free atoms' filled and partly filled shells": 9}, "rms_radius_Å": 1.8, "without_that_electron_it_is_a": "singlet"}}, "breaking": {"a_threshold_is": "The least energy that an electron has to bring, for two parts at rest in their lowest forms. An ion can appear later than that, since no barrier or rate of breaking is calculated, and attachment happens only at the molecule's resonances, which aren't calculated either. A negative threshold means that the step gives out energy. To break a bond into neutrals or an ion pair, an electron usually has to excite the molecule first, which can take several eV more than the energy given. Only the breaks that are listed were calculated, and another, such as one within a ligand or the loss of H2 or HX, may need less.", "breaks": [{"parts": [{"species": "HfCl2(NHtBu)", "name": "(tert-butylamido)dichlorohafnium", "spins": {"HfCl2(NHtBu)": "doublet", "HfCl2(NHtBu)⁺": "singlet", "HfCl2(NHtBu)⁻": "singlet"}, "in_ωB97M-V_eV": {"adiabatic ionisation energy, to HfCl2(NHtBu)⁺ (rearranged)": 6.38, "adiabatic electron affinity": 0.89}, "notes": ["HfCl2(NHtBu)⁺ has 1 new Hf–C contact at a bonding distance (2.39 Å) and 2 new Hf–H contacts at a bonding distance (2.32, 2.33 Å)."]}, {"species": "Cl", "name": "chlorine atom", "spins": {"Cl": "doublet", "Cl⁺": "triplet", "Cl⁻": "singlet"}, "in_ωB97M-V_eV": {"adiabatic ionisation energy": 12.99, "adiabatic electron affinity": 3.59}}], "thresholds": [{"bond dissociation energy at 0 K": "HfCl3(NHtBu) → HfCl2(NHtBu) + Cl", "eV": {"ωB97M-V": 5.34, "PBE0-D3(BJ)": 5.27, "r²SCAN-D4": 5.3, "B2GP-PLYP-D3(BJ)": 5.37}, "agreement": "They agree on its sign, and span 0.10 eV (2% of ωB97M-V's).", "of_which_eV": {"zero-point": -0.05, "spin–orbit": -0.02}}, {"dissociative ionisation": "e⁻ + HfCl3(NHtBu) → HfCl2(NHtBu)⁺ (rearranged) + Cl + 2 e⁻", "eV": {"ωB97M-V": 11.72, "PBE0-D3(BJ)": 11.63, "r²SCAN-D4": 11.71, "B2GP-PLYP-D3(BJ)": 11.72}, "agreement": "They agree on its sign, and span 0.09 eV (1% of ωB97M-V's).", "of_which_eV": {"zero-point": -0.04, "spin–orbit": -0.07}, "dissociation_energy_of_HfCl3(NHtBu)⁺_into_these_in_ωB97M-V_eV": 2.94}, {"dissociative ionisation": "e⁻ + HfCl3(NHtBu) → HfCl2(NHtBu) + Cl⁺ + 2 e⁻", "eV": {"ωB97M-V": 18.33, "PBE0-D3(BJ)": 18.24, "r²SCAN-D4": 18.32, "B2GP-PLYP-D3(BJ)": 18.25}, "agreement": "They agree on its sign, and span 0.09 eV (0% of ωB97M-V's).", "of_which_eV": {"zero-point": -0.05, "spin–orbit": 0.0}, "dissociation_energy_of_HfCl3(NHtBu)⁺_into_these_in_ωB97M-V_eV": 9.55}, {"dissociative attachment": "e⁻ + HfCl3(NHtBu) → HfCl2(NHtBu)⁻ + Cl", "eV": {"ωB97M-V": 4.46, "PBE0-D3(BJ)": 4.5, "r²SCAN-D4": 4.6, "B2GP-PLYP-D3(BJ)": 4.46}, "agreement": "They agree on its sign, and span 0.14 eV (3% of ωB97M-V's).", "of_which_eV": {"zero-point": -0.1, "spin–orbit": -0.03}, "dissociation_energy_of_HfCl3(NHtBu)⁻_into_these_in_ωB97M-V_eV": 5.07}, {"dissociative attachment": "e⁻ + HfCl3(NHtBu) → HfCl2(NHtBu) + Cl⁻", "eV": {"ωB97M-V": 1.76, "PBE0-D3(BJ)": 1.75, "r²SCAN-D4": 1.73, "B2GP-PLYP-D3(BJ)": 1.86}, "agreement": "They agree on its sign, and span 0.13 eV (7% of ωB97M-V's).", "of_which_eV": {"zero-point": -0.05, "spin–orbit": 0.02}, "dissociation_energy_of_HfCl3(NHtBu)⁻_into_these_in_ωB97M-V_eV": 2.37}, {"ion pair": "e⁻ + HfCl3(NHtBu) → HfCl2(NHtBu)⁺ (rearranged) + Cl⁻ + e⁻", "eV": {"ωB97M-V": 8.14, "PBE0-D3(BJ)": 8.11, "r²SCAN-D4": 8.13, "B2GP-PLYP-D3(BJ)": 8.21}, "agreement": "They agree on its sign, and span 0.10 eV (1% of ωB97M-V's).", "of_which_eV": {"zero-point": -0.04, "spin–orbit": -0.03}}]}, {"parts": [{"species": "HfCl3", "name": "hafnium trichloride", "spins": {"HfCl3": "doublet", "HfCl3⁺": "singlet", "HfCl3⁻": "singlet"}, "in_ωB97M-V_eV": {"adiabatic ionisation energy": 7.78, "adiabatic electron affinity": 1.34}}, {"species": "NHtBu", "name": "tert-butylaminyl radical", "spins": {"NHtBu": "doublet", "NHtBu⁺": "singlet", "NHtBu⁻": "singlet"}, "in_ωB97M-V_eV": {"adiabatic ionisation energy, to NHtBu⁺ (rearranged)": 4.91, "adiabatic electron affinity": 0.74}, "notes": ["NHtBu⁺ has 1 stretched or broken C–C bond (2.46 Å) and 1 new C–N contact at a bonding distance (1.47 Å).", "In the search's def2-SVP, the lowest form with the neutral's bonds is a triplet 4.4 eV higher, which may not be a minimum."]}], "thresholds": [{"bond dissociation energy at 0 K": "HfCl3(NHtBu) → HfCl3 + NHtBu", "eV": {"ωB97M-V": 4.57, "PBE0-D3(BJ)": 4.44, "r²SCAN-D4": 4.36, "B2GP-PLYP-D3(BJ)": 4.66}, "agreement": "They agree on its sign, and span 0.30 eV (7% of ωB97M-V's).", "of_which_eV": {"zero-point": -0.11, "spin–orbit": 0.05}}, {"dissociative ionisation": "e⁻ + HfCl3(NHtBu) → HfCl3⁺ + NHtBu + 2 e⁻", "eV": {"ωB97M-V": 12.34, "PBE0-D3(BJ)": 12.19, "r²SCAN-D4": 12.14, "B2GP-PLYP-D3(BJ)": 12.41}, "agreement": "They agree on its sign, and span 0.27 eV (2% of ωB97M-V's).", "of_which_eV": {"zero-point": -0.09, "spin–orbit": 0.03}, "dissociation_energy_of_HfCl3(NHtBu)⁺_into_these_in_ωB97M-V_eV": 3.56}, {"dissociative ionisation": "e⁻ + HfCl3(NHtBu) → HfCl3 + NHtBu⁺ (rearranged) + 2 e⁻", "eV": {"ωB97M-V": 9.48, "PBE0-D3(BJ)": 9.38, "r²SCAN-D4": 9.4, "B2GP-PLYP-D3(BJ)": 9.58}, "agreement": "They agree on its sign, and span 0.20 eV (2% of ωB97M-V's).", "of_which_eV": {"zero-point": 0.0, "spin–orbit": 0.05}, "dissociation_energy_of_HfCl3(NHtBu)⁺_into_these_in_ωB97M-V_eV": 0.69}, {"dissociative attachment": "e⁻ + HfCl3(NHtBu) → HfCl3⁻ + NHtBu", "eV": {"ωB97M-V": 3.23, "PBE0-D3(BJ)": 3.24, "r²SCAN-D4": 3.26, "B2GP-PLYP-D3(BJ)": 3.33}, "agreement": "They agree on its sign, and span 0.10 eV (3% of ωB97M-V's).", "of_which_eV": {"zero-point": -0.13, "spin–orbit": 0.04}, "dissociation_energy_of_HfCl3(NHtBu)⁻_into_these_in_ωB97M-V_eV": 3.84}, {"dissociative attachment": "e⁻ + HfCl3(NHtBu) → HfCl3 + NHtBu⁻", "eV": {"ωB97M-V": 3.83, "PBE0-D3(BJ)": 3.83, "r²SCAN-D4": 3.73, "B2GP-PLYP-D3(BJ)": 3.93}, "agreement": "They agree on its sign, and span 0.20 eV (5% of ωB97M-V's).", "of_which_eV": {"zero-point": -0.16, "spin–orbit": 0.05}, "dissociation_energy_of_HfCl3(NHtBu)⁻_into_these_in_ωB97M-V_eV": 4.44}, {"ion pair": "e⁻ + HfCl3(NHtBu) → HfCl3⁻ + NHtBu⁺ (rearranged) + e⁻", "eV": {"ωB97M-V": 8.14, "PBE0-D3(BJ)": 8.19, "r²SCAN-D4": 8.29, "B2GP-PLYP-D3(BJ)": 8.25}, "agreement": "They agree on its sign, and span 0.15 eV (2% of ωB97M-V's).", "of_which_eV": {"zero-point": -0.01, "spin–orbit": 0.04}}]}], "notes": ["In ωB97M-V the lowest dissociative ionisation here is e⁻ + HfCl3(NHtBu) → HfCl3 + NHtBu⁺ (rearranged) + 2 e⁻, at 9.48 eV. It's the lowest in the other methods too.", "Of the thresholds given, the lowest whose ion keeps its own bonds is e⁻ + HfCl3(NHtBu) → HfCl3⁺ + NHtBu + 2 e⁻, at 12.34 eV.", "In ωB97M-V the lowest dissociative attachment here is e⁻ + HfCl3(NHtBu) → HfCl2(NHtBu) + Cl⁻, at 1.76 eV. It's the lowest in the other methods too."]}, "structures": [{"species": "HfCl3(NHtBu)", "spin": "singlet", "in_ωB97X-D3(BJ)": {"parts": [{"part": "Hf", "count": 1, "Hirshfeld_charge_e": 0.66}, {"part": "Cl", "count": 2, "distances_Å": {"Hf–Cl": 2.349}, "Hirshfeld_charge_e": -0.21}, {"part": "Cl", "count": 1, "distances_Å": {"Hf–Cl": 2.332}, "Hirshfeld_charge_e": -0.19}, {"part": "NHtBu", "count": 1, "distances_Å": {"Hf–N": 1.99}, "Hirshfeld_charge_e": -0.05}], "angles_degrees": {"Cl–Hf–Cl": [110], "Cl–Hf–N": [104, 110, 111]}, "zero_point_energy_eV": 3.866, "atoms_Å": "Hf 0.000 0.000 0.000; Cl -2.248 -0.680 0.005; Cl 1.421 -1.859 -0.199; Cl 0.491 1.196 1.941; C -1.067 1.994 -3.377; C 0.125 1.143 -2.921; C 1.404 1.574 -3.648; C -0.155 -0.339 -3.190; N 0.310 1.307 -1.468; H -1.229 1.897 -4.463; H -1.985 1.680 -2.856; H -0.893 3.059 -3.153; H 1.298 1.449 -4.738; H 1.627 2.635 -3.449; H 2.261 0.972 -3.309; H -1.054 -0.680 -2.645; H 0.703 -0.964 -2.899; H -0.349 -0.513 -4.259; H 0.585 2.256 -1.233"}}, {"species": "HfCl3(NHtBu)⁺", "spin": "doublet", "⟨S²⟩_in_ωB97M-V": 0.75, "starts_relaxed": {"by the learned potential": 24, "by DFT": 2}, "in_ωB97X-D3(BJ)": {"parts": [{"part": "Hf", "count": 1, "Hirshfeld_charge_e": 0.76, "Hirshfeld_spin": 0.04}, {"part": "Cl", "count": 2, "distances_Å": {"Hf–Cl": 2.294}, "Hirshfeld_charge_e": -0.1, "Hirshfeld_spin": 0.01}, {"part": "Cl", "count": 1, "distances_Å": {"Hf–Cl": 2.283}, "Hirshfeld_charge_e": -0.09, "Hirshfeld_spin": 0.0}, {"part": "NHtBu", "count": 1, "distances_Å": {"Hf–N": 2.207}, "Hirshfeld_charge_e": 0.54, "Hirshfeld_spin": 0.93}], "angles_degrees": {"Cl–Hf–Cl": [112, 115], "Cl–Hf–N": [100, 107, 109]}, "zero_point_energy_eV": 3.84, "atoms_Å": "Hf 0.000 0.000 0.000; Cl -2.187 -0.679 0.130; Cl 1.462 -1.543 -0.854; Cl 0.745 0.886 1.968; C -1.870 2.506 -2.515; C -0.451 1.856 -2.637; C 0.469 2.760 -3.475; C -0.551 0.438 -3.199; N 0.025 1.798 -1.279; H -2.269 2.585 -3.538; H -2.547 1.880 -1.916; H -1.815 3.514 -2.080; H 0.068 2.828 -4.496; H 0.520 3.778 -3.059; H 1.485 2.341 -3.529; H -1.196 -0.207 -2.573; H 0.443 -0.022 -3.304; H -1.017 0.456 -4.194; H 0.315 2.716 -0.931"}}, {"species": "HfCl3(NHtBu)⁻", "spin": "doublet", "⟨S²⟩_in_ωB97M-V": 0.75, "starts_relaxed": {"by the learned potential": 24, "by DFT": 3}, "in_ωB97X-D3(BJ)": {"parts": [{"part": "Hf", "count": 1, "Hirshfeld_charge_e": 0.38, "Hirshfeld_spin": 0.82}, {"part": "Cl", "count": 2, "distances_Å": {"Hf–Cl": 2.447}, "Hirshfeld_charge_e": -0.36, "Hirshfeld_spin": 0.04}, {"part": "Cl", "count": 1, "distances_Å": {"Hf–Cl": 2.443}, "Hirshfeld_charge_e": -0.34, "Hirshfeld_spin": 0.04}, {"part": "NHtBu", "count": 1, "distances_Å": {"Hf–N": 2.055}, "Hirshfeld_charge_e": -0.32, "Hirshfeld_spin": 0.06}], "angles_degrees": {"Cl–Hf–Cl": [95, 98, 147], "Cl–Hf–N": [92, 99, 136]}, "zero_point_energy_eV": 3.822, "atoms_Å": "Hf 0.000 0.000 0.000; Cl -1.395 -1.845 0.800; Cl 1.812 -1.423 -0.812; Cl -0.721 1.697 1.613; C -1.009 2.381 -3.562; C -0.107 1.266 -3.008; C 1.309 1.405 -3.597; C -0.688 -0.098 -3.405; N -0.055 1.346 -1.552; H -1.074 2.341 -4.663; H -2.025 2.290 -3.144; H -0.614 3.373 -3.281; H 1.305 1.333 -4.700; H 1.745 2.379 -3.316; H 1.956 0.614 -3.189; H -1.699 -0.221 -2.984; H -0.055 -0.914 -3.022; H -0.747 -0.197 -4.502; H 0.057 2.309 -1.247"}}], "run_times": ["ωB97X-D3(BJ) relaxations of a neutral species, with its vibrations, and its single points in four functionals and with spin–orbit coupling, and its ions at that structure, its Hartree–Fock orbitals and its dipole in small fields, in PySCF (19 atoms): 1,463 s on 16 vCPUs (AMD EPYC).", "search over the ions' shapes, conformers and spins, with the learned potential OrbMol-v2, 4 runs (4 to 19 atoms): 16 to 115 s each on 4 vCPUs (AMD EPYC, Intel Xeon).", "ωB97X-D3(BJ) relaxations of a cation, with its vibrations, and its single points in four functionals and with spin–orbit coupling, in PySCF (19 atoms): 1,149 s on 16 vCPUs (AMD EPYC).", "ωB97X-D3(BJ) relaxations of an anion, with its vibrations, and its single points in four functionals and with spin–orbit coupling, in PySCF (19 atoms): 2,017 s on 16 vCPUs (AMD EPYC).", "search over shapes, conformers and spins, with the learned potential OrbMol-v2 (18 atoms): 52 s on 4 vCPUs (AMD EPYC).", "ωB97X-D3(BJ) relaxations of a neutral species, with its vibrations, and its single points in four functionals and with spin–orbit coupling, and its ions at that structure, its Hartree–Fock orbitals and its dipole in small fields, in PySCF (18 atoms): 2,306 s on 8 vCPUs (AMD EPYC).", "ωB97X-D3(BJ) relaxations of a cation, with its vibrations, and its single points in four functionals and with spin–orbit coupling, in PySCF (18 atoms): 1,253 s on 8 vCPUs (AMD EPYC).", "ωB97X-D3(BJ) relaxations of an anion, with its vibrations, and its single points in four functionals and with spin–orbit coupling, in PySCF (18 atoms): 2,465 s on 8 vCPUs (Intel Xeon).", "ωB97X-D3(BJ) relaxations of a neutral species, with its vibrations, and its single points in four functionals and with spin–orbit coupling, and its ions at that structure, its Hartree–Fock orbitals and its dipole in small fields, in PySCF, 3 runs (1 to 15 atoms): 20 to 925 s each on 4 vCPUs (AMD EPYC).", "ωB97X-D3(BJ) relaxations of a cation, with its vibrations, and its single points in four functionals and with spin–orbit coupling, in PySCF, 3 runs (1 to 15 atoms): 14 to 662 s each on 4 vCPUs (AMD EPYC).", "ωB97X-D3(BJ) relaxations of an anion, with its vibrations, and its single points in four functionals and with spin–orbit coupling, in PySCF, 3 runs (1 to 15 atoms): 13 to 726 s each on 4 vCPUs (AMD EPYC)."]}